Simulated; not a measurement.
{"formula": "ZnO", "space_group": "P6_3mc", "property": "a dopant's or impurity's charge states, levels and formation energy", "of": {"defect": "Er on Zn's site"}, "series": ["Guests on Zn's site in ZnO (P6_3mc)", "Er on Zn's site in different crystals"], "results": {"r²SCAN": {"method": {"name": "r²SCAN supercell at one k-point, searched from several starting structures in PBEsol, corrected for its size, and set against HSE06's band edges, with the energies of the states that are stable or nearly so from a larger supercell of 140 atoms, with the 4f electrons of Er held in the core, as many as Er³⁺ has", "program": "VASP 6.6.1 for the supercells and the alignment of the band edges, and our DFT code for the host's permittivities, gap in HSE06 and competing phases, with our own scripts for the search, the relaxations and the size correction", "known_error": "As it's run here, 16 levels of single donors were 0.12 eV from measured ones on average, or 39% of their mean depth. It gave no value for 4 more, which may be the harder ones. The tests of the method as it's run here weren't blind: the calculation, and our rules for which values count, were refined after results on those cases had been seen, though nothing was fitted to them. With earlier builds and no larger supercell, a blind test missed our pass mark on 20 donors, whose depths were 0.15 eV from measured ones on average (75% of the mean depth). Any level at which the 4f shell of Er gains or loses an electron is missing, and so is any charge that needs one. Formation energies were checked only for 8 interstitial 3d metals in Si, and were 0.43 eV (16%) from measured ones on average, and mostly too low.", "formation_energies": "They are VASP's, all raised by 0.31 eV, which is our DFT code's difference from it on single points at a charge of +1, each with its own elements. That is because VASP's PAW files here are lighter. The codes' difference can change with the guest's valence and bonds, so at another charge most of that shift may not apply."}, "values": {"host_band_gap_in_HSE06_eV": 2.54, "stable_charges": [1, 0], "further_charges_may_be_stable": true, "transition_levels": [{"charges": "+1/0", "rests_on": "a hydrogen-like model with r²SCAN's band mass", "above_valence_band_eV": 2.51, "below_conduction_band_eV": 0.03, "kind": "shallow donor"}], "formation_energy_with_fermi_level_at_valence_band_top_eV": {"+1": -6.18, "0": -3.67}, "formation_energy_with_fermi_level_in_mid_gap_eV": -4.91, "growth_for_these_energies": {"chemical_potentials_from_elements_at_0_K_eV": {"Er": 0.0, "Zn": 0.0}}}, "bader_charges": {"method": "Bader's partition of r²SCAN's density in our DFT code, on VASP's structures and spins, in units of e. They are usually much smaller than formal charges.", "by_the_cell's_charge": {"+1": {"guest": 2.1, "atom_that_it_replaces": 1.29, "nearest_neighbours": [{"element": "O", "count": 4, "mean_charge": -1.32, "in_the_perfect_crystal": -1.29}]}}}, "second_code": {"method": "Our DFT code repeated the stable states in r²SCAN as single points on VASP's structures and spins, with its own PAW files and its own energies of the elements. It then searched each for a lower electronic state, with the spin free and the atoms held. The structures, the band edges, any change in a larger supercell and any hydrogen-like estimate are taken from the first calculation, so those aren't checked.", "formation_energy_from_the_elements_in_mid_gap": {"VASP_eV": -5.22, "dft_eV": -4.91, "difference_as_percent": 6.0}, "search_by_charge": {"+1": "It found no state more than 0.05 eV lower."}}}, "HSE06": {"method": {"name": "HSE06 supercell at one k-point, with the atoms relaxed from where r²SCAN left them after a search in PBEsol, and corrected for its size, with r²SCAN's changes of energy in a larger supercell of 140 atoms, with the 4f electrons of Er held in the core, as many as Er³⁺ has", "program": "Our DFT code, after the semilocal runs in VASP 6.6.1, with our own scripts for the search, the relaxations and the size correction", "known_error": "As it's run here, 19 levels of single donors were 0.10 eV from measured ones on average, or 32% of their mean depth. It gave no value for 1 more, which may be the harder ones. The tests of the method as it's run here weren't blind: the calculation, and our rules for which values count, were refined after results on those cases had been seen, though nothing was fitted to them. With an earlier build of VASP, no larger supercell and the atoms held, a blind test missed our pass mark on 20 donors, whose depths were 0.13 eV from measured ones on average (59% of the mean depth). Any level at which the 4f shell of Er gains or loses an electron is missing, and so is any charge that needs one."}, "values": {"host_band_gap_eV": 2.54, "stable_charges": [1, 0], "further_charges_may_be_stable": true, "transition_levels": [{"charges": "+1/0", "rests_on": "a hydrogen-like model with r²SCAN's band mass", "above_valence_band_eV": 2.51, "below_conduction_band_eV": 0.03, "kind": "shallow donor"}]}}, "DD-RSH-CAM": {"method": {"name": "DD-RSH-CAM supercell at one k-point, with the atoms relaxed from where r²SCAN left them after a search in PBEsol, and corrected for its size, with r²SCAN's changes of energy in a larger supercell of 140 atoms, with the 4f electrons of Er held in the core, as many as Er³⁺ has", "program": "Our DFT code, after the semilocal runs in VASP 6.6.1, with our own scripts for the search, the relaxations and the size correction", "known_error": "As it's run here, 20 levels of single donors were 0.15 eV from measured ones on average, or 50% of their mean depth, and mostly too deep. The tests of the method as it's run here weren't blind: the calculation, and our rules for which values count, were refined after results on those cases had been seen, though nothing was fitted to them. With an earlier build of VASP, no larger supercell and the atoms held, a blind test missed our pass mark on 17 donors, whose depths were 0.19 eV from measured ones on average (79% of the mean depth). Any level at which the 4f shell of Er gains or loses an electron is missing, and so is any charge that needs one."}, "values": {"host_band_gap_eV": 3.94, "stable_charges": [1, 0], "further_charges_may_be_stable": true, "transition_levels": [{"charges": "+1/0", "rests_on": "a hydrogen-like model with r²SCAN's band mass", "above_valence_band_eV": 3.91, "below_conduction_band_eV": 0.03, "kind": "shallow donor"}]}}}, "agreement": "The functionals r²SCAN, HSE06 and DD-RSH-CAM agree that this defect can turn positive (a donor level), and that it is stable at a charge of +1 and 0. A level counts here however deep it is, and needn't dope the crystal. Further charges may be stable in each. The one level that can be compared is (+1/0): r²SCAN, HSE06 and DD-RSH-CAM make it shallow by the same hydrogen-like model, and differ by under 1% of the gap. These results aren't independent: the hybrids start from r²SCAN's structures and spins, or from each other's, and try no other charge, and r²SCAN takes HSE06's band edges.", "formation_energy_from_the_elements_in_mid_gap": {"about": "The guest comes from its element at 0 K, and any atom that it replaces returns to its own, so no compound limits their chemical potentials. The Fermi level is in the middle of HSE06's gap, and each method has its own lowest charge there. The elements have r²SCAN's structures and magnetic orders in each method, but for weak moments and moves worth under 0.05 eV, and any change that r²SCAN found in a larger supercell is added in each. Unless it's noted otherwise, the r²SCAN and rev-vdW-DF2 values are VASP's, shifted by our DFT code's difference from it on single points in r²SCAN. The HSE06 value comes from the same code and supercells as its levels, with no dispersion forces. The rev-vdW-DF2 value comes from single points in VASP on r²SCAN's structures and spins, at each charge within 0.5 eV of the lowest in r²SCAN. HSE06's and rev-vdW-DF2's formation energies haven't been checked against measurements. The shift of VASP's values is 0.31 eV upwards. The 4f electrons of Er are held in the core, in the metal too, which may move all these values alike by some tenths of an eV.", "r²SCAN": {"program": "VASP, shifted towards our DFT code", "charge": 1, "energy_eV": -4.91}, "HSE06": {"program": "our DFT code", "charge": 1, "energy_eV": -4.71, "by_charge_with_fermi_level_at_valence_band_top_eV": {"+1": -5.98}}, "rev-vdW-DF2": {"program": "VASP, shifted towards our DFT code", "charge": 1, "energy_eV": -4.61}, "agreement": {"on_the_sign": "they agree", "spread_eV": 0.3, "spread_as_percent_of_the_mean_size": 6}}, "explaining_quantities": {"about": "These are for the first supercell, and the charges that came out stable, except those whose energy is only an estimate. Each functional relaxes from the last one's structure, and stops once it's predicted to gain under 8 meV more (16 in r²SCAN, after its first step), so distances may be a few hundredths of an Å off its own minimum, or still the last one's. One k-point can split bonds that should be equal, by as much as 6% for a soft centre in a narrow gap, and so a splitting of that size doesn't show a real distortion. A guest's move off its site may be false too. Orbitals are Kohn–Sham ones at the supercell's one k-point, which misses the band edges, and count from that functional's own valence-band top with no correction for the cell's charge, so they aren't transition levels. The nearest atoms needn't all be bonded.", "host_band_edges_on_r²SCAN's_structure_with_the_mean_potentials_aligned": {"r²SCAN": {"valence_band_top_eV": 0.0, "conduction_band_bottom_eV": 1.23}, "HSE06": {"valence_band_top_eV": -0.91, "conduction_band_bottom_eV": 1.63}}, "host_static_permittivity_in_r²SCAN_principal_values": [8.8, 8.8, 9.7], "r²SCAN": {"moments_and_shares": "within VASP's atomic spheres", "nearest_atoms_of_the_replaced_atom_Å": {"O": [1.97, 1.97, 1.97, 1.98]}, "by_charge": {"+1": {"no_atom_moved_in_this_functional": true, "nearest_atoms_Å": {"O": [2.09, 2.1, 2.1, 2.12]}, "guest_off_its_site_Å": 0.04, "largest_move_of_a_host_atom_Å": 0.15, "the_cell's_moment_μB": 0, "highest_filled_orbital": {"eV": -0.16, "percent_on_the_guest": 0}, "lowest_empty_orbital": {"eV": 2.09, "percent_on_the_guest": 2}}}}, "HSE06": {"moments_and_shares": "Hirshfeld's and Voronoi's, in our DFT code", "nearest_atoms_of_the_replaced_atom_Å": {"O": [1.97, 1.97, 1.97, 1.98]}, "by_charge": {"+1": {"nearest_atoms_Å": {"O": [2.11, 2.12, 2.12, 2.15]}, "guest_off_its_site_Å": 0.05, "largest_move_of_a_host_atom_Å": 0.17, "the_cell's_moment_μB": 0, "highest_filled_orbital": {"eV": -0.18, "percent_on_the_guest": 0}, "lowest_empty_orbital": {"eV": 3.38, "percent_on_the_guest": 1}}}}, "DD-RSH-CAM": {"moments_and_shares": "Hirshfeld's and Voronoi's, in our DFT code", "nearest_atoms_of_the_replaced_atom_Å": {"O": [1.97, 1.97, 1.97, 1.98]}, "by_charge": {"+1": {"nearest_atoms_Å": {"O": [2.11, 2.11, 2.11, 2.15]}, "guest_off_its_site_Å": 0.06, "largest_move_of_a_host_atom_Å": 0.16, "the_cell's_moment_μB": 0, "highest_filled_orbital": {"eV": -0.2, "percent_on_the_guest": 0}, "lowest_empty_orbital": {"eV": 4.79, "percent_on_the_guest": 1}}}}}, "structure": {"host": {"relaxed_in": "r²SCAN", "relaxed_by": "our DFT code", "cell": {"a": 3.235, "c": 5.212}, "sites": [["Zn", "2b", "1/3", "2/3", 0], ["O", "2b", "1/3", "2/3", 0.3796]], "starting_structure": "a measured one from the Crystallography Open Database"}, "defect_in_r²SCAN": {"supercell_vectors_Å": [[9.706, 0.0, 0.0], [4.853, 8.406, 0.0], [0.0, 0.0, 10.423]], "the_16_nearest_atoms_from_the_guest_by_charge_Å": {"+1": [["O", 1.74, -0.99, -0.63], ["O", -1.73, -1.0, -0.63], ["O", 0.01, 2.0, -0.63], ["O", -0.01, 0.0, 2.12], ["O", -0.01, -0.01, -3.07], ["Zn", 1.67, -0.97, -2.63], ["Zn", -0.01, 1.93, -2.63], ["Zn", -1.69, -0.97, -2.63], ["Zn", -3.29, 0.01, 0.06], ["Zn", -1.64, -2.85, 0.06], ["Zn", 1.66, -2.85, 0.06], ["Zn", -1.64, 2.86, 0.06], ["Zn", 3.3, 0.01, 0.06], ["Zn", 1.66, 2.86, 0.06], ["Zn", 1.64, -0.96, 2.74], ["Zn", -0.01, 1.9, 2.74]]}}}, "notes": {"on all the methods": ["Charges from +1 to −1 were calculated, in a supercell of 72 atoms whose images lie 9.7 Å apart. There, at one mean-value k-point, away from Γ, VASP relaxed 14 defect structures with PBEsol, and then, with r²SCAN, the best at each charge that the defect held. A relaxation stops, often at its first step in the second functional, once it is predicted to gain under 4 meV more in the first or 8 meV in the second (16 after its first step), and that gain is counted. One that runs out of steps may have up to 50 meV left. The size correction (after Kumagai and Oba) uses a static permittivity of 8.8 to 9.7 by axis. Of the structures in PBEsol, 4 began from random distortions, at a charge of +1. Where PBEsol left other forms near the best there, the lowest few were relaxed in r²SCAN too. That stage found no clearly lower state that is counted.", "The 4f electrons of Er are held in the core, so any band edge, level or trapping that they would bring is left out. At a charge of −1 the extra electrons spread widely from each of the search's usual starting structures that settled in PBEsol, whose conduction band lies too low. So four distorted starting structures were relaxed again at a k-point where that band lies 1.32 eV higher. None gave a settled structure with those electrons localised in the gap. A DX centre isn't ruled out.", "Only the nearest neighbours are listed, so longer bonds may be left out.", "Every value leaves out spin–orbit coupling, which in r²SCAN narrows the host's gap by 0.02 eV (2%).", "The host was relaxed with its symmetry kept. On a coarser k-mesh that both codes took, VASP's gap with the supercell's PAW files differs from our DFT code's in HSE06 by −0.058 eV (−2.3%), and in DD-RSH-CAM by −0.083 eV (−2.1%). The conduction-band bottom is set by our DFT code's gap, so depths below it from VASP's cells would change by as much against VASP's own.", "DD-RSH-CAM's share of exact exchange comes from the electronic permittivity in r²SCAN, and wasn't made self-consistent. Fitted to the screening in the random-phase approximation on r²SCAN's bands, its inverse range is 1.40 Å⁻¹.", "The search can still miss a lower structure. In 91 settled defects of a random sample, twelve further random starting structures at each charge that they held lowered the least energy at some Fermi level by over 0.1 eV in 11, in r²SCAN's first supercell. The median of those falls was 0.4 eV (17% of the gap), and the largest 1.9 eV. Counting unstable charges too, 27 of 424 states fell by over 0.1 eV. This record's values include no such further random structures.", "To scale any error here, 0.1 eV is 3.9% of this crystal's gap in HSE06. The tests and other runs of ours that the methods' notes cite mostly used earlier builds of the programs."], "on r²SCAN": ["Aligned by the mean electrostatic potential, HSE06's valence-band top lies 0.92 eV below r²SCAN's, and its conduction-band bottom 0.40 eV above r²SCAN's, whose gap is 1.23 eV with the supercell's settings. Unless it is said below, a deep level stays put while those edges move, so its depth changes by that edge's shift.", "With r²SCAN, VASP also relaxed the states that are stable or nearly so in a larger supercell, of 140 atoms whose images lie 12.4 Å apart, and corrected them likewise. That changed their energies by −0.05 eV at +1. The results include those changes, while the structures are the first cell's. Any other charge takes the change of the nearest one that was repeated. Counting from the valence-band top, the first cell alone gave (+1/0) shallow, about 0.034 eV from the conduction-band bottom by a hydrogen-like model.", "The level (+1/0) is shallow: no deeper state of its electron was found by a search that began in PBEsol, and a hydrogen-like model with a calculated band mass of 0.2 free-electron masses binds it by roughly 0.034 eV.", "At a charge of +1, it has 4 O at 2.10 Å, where Zn had 4 O at 1.97 Å.", "HSE06 often makes so wide a gap too narrow, by a few tenths of an eV or, in the widest, by over 2 eV, so levels may lie further from one edge or both than is given, and one just inside the true gap may be missed. The edges' error also passes into the formation energies of charged states, and of those with a shallow or localised carrier.", "The formation energies count from the elements at 0 K, and not from a real growth, since a compound that limits that is held out so that predictions can be checked on it. So they don't tell how readily the defect forms, and may be below zero."], "on HSE06": ["Our DFT code then relaxed the perfect cell and two of the defect's structures in HSE06, on the same lattice. The perfect cell's atoms moved by up to 0.01 Å, which gained 0.00 eV, and the defect's structures were given the same moves beforehand. The valence-band top and the gap of 2.54 eV are HSE06's by our DFT code for the crystal's own cell, whose atoms were relaxed likewise, but on a k-mesh and with its symmetry kept. That hardly changed the gap.", "At each structure's end our DFT code searched for a lower electronic state, with the net spin free. The atoms were held in that search, so it can miss a state that is lower only once they have moved. For the states that count it found none more than 0.03 eV lower.", "With r²SCAN, VASP also relaxed the states that are stable or nearly so in a larger supercell, of 140 atoms whose images lie 12.4 Å apart, and corrected them likewise. That changed their energies by −0.05 eV at +1. HSE06 wasn't run in that cell, and its energies at those charges are given the same changes. Any other charge takes the change of the nearest one that was repeated.", "As the Fermi level rises through the gap, the defect's charge goes from +1 to 0. (+1/0) is shallow: no deeper state of its electron was found, and a hydrogen-like model with a calculated band mass of 0.2 free-electron masses binds it by roughly 0.034 eV. No negative state was found to be stable in the gap.", "Counting from the valence-band top, the study from r²SCAN's energies, in the same gap, has (+1/0) shallow, about 0.034 eV from the conduction-band bottom by a hydrogen-like model.", "At a charge of +1, it has 4 O at 2.11 to 2.15 Å, where Zn had 4 O at 1.97 Å.", "In HSE06 some of the charge is in a band at a charge of 0, so that state is left out.", "The defect's own relaxation in HSE06 gained 0.01 eV at +1.", "These further numbers aren't settled. A state at a charge of 0 isn't counted, since some of the charge is in a band. If it is counted, then by HSE06's own states, at +1 and 0, (+1/0) lies 0.52 eV inside the conduction band. The energy of so spread an electron depends on the cell. At its one k-point, the perfect crystal's lowest empty level lies 0.87 eV above the conduction-band bottom, and the electron gains up to 0.15 eV by exchange with itself.", "A shallow level's depth isn't the hybrid's own, since the model takes the mass and permittivity that the study in r²SCAN used. HSE06 often makes so wide a gap too narrow, by a few tenths of an eV or, in the widest, by over 2 eV, so levels may lie further from one edge or both than is given, and one just inside the true gap may be missed."], "on DD-RSH-CAM": ["Our DFT code then relaxed the perfect cell and two of the defect's structures in DD-RSH-CAM, on the same lattice. The perfect cell's atoms moved by up to 0.01 Å, which gained 0.01 eV, and the defect's structures were given the same moves beforehand. The valence-band top and the gap of 3.94 eV are DD-RSH-CAM's by our DFT code for the crystal's own cell, whose atoms were relaxed likewise, but on a k-mesh and with its symmetry kept. That hardly changed the gap. DD-RSH-CAM's share of exact exchange falls from 100% at short range to 23% at long range, which is the inverse of the crystal's electronic permittivity, and is half way between at 0.3 Å.", "At each structure's end our DFT code searched for a lower electronic state, with the net spin free. The atoms were held in that search, so it can miss a state that is lower only once they have moved. For the states that count it found none more than 0.03 eV lower.", "With r²SCAN, VASP also relaxed the states that are stable or nearly so in a larger supercell, of 140 atoms whose images lie 12.4 Å apart, and corrected them likewise. That changed their energies by −0.05 eV at +1. DD-RSH-CAM wasn't run in that cell, and its energies at those charges are given the same changes. Any other charge takes the change of the nearest one that was repeated.", "As the Fermi level rises through the gap, the defect's charge goes from +1 to 0. (+1/0) is shallow: no deeper state of its electron was found, and a hydrogen-like model with a calculated band mass of 0.2 free-electron masses binds it by roughly 0.034 eV. No negative state was found to be stable in the gap.", "Counting from the valence-band top, the study from r²SCAN's energies, in HSE06's gap of 2.5 eV, has (+1/0) shallow, about 0.034 eV from the conduction-band bottom by a hydrogen-like model.", "At a charge of +1, it has 4 O at 2.11 to 2.15 Å, where Zn had 4 O at 1.97 Å.", "In DD-RSH-CAM some of the charge is in a band at a charge of 0, so that state is left out.", "The defect's own relaxation in DD-RSH-CAM gained 0.01 eV at +1.", "These further numbers aren't settled. A state at a charge of 0 isn't counted, since some of the charge is in a band. If it is counted, then by DD-RSH-CAM's own states, at +1 and 0, (+1/0) lies 0.24 eV inside the conduction band. The energy of so spread an electron depends on the cell. At its one k-point, the perfect crystal's lowest empty level lies 0.88 eV above the conduction-band bottom, and the electron gains up to 0.43 eV by exchange with itself.", "A shallow level's depth isn't the hybrid's own, since the model takes the mass and permittivity that the study in r²SCAN used. In our tests on oxides of Zn, Cd or main-group metals, DD-RSH-CAM's gap was usually wider than the measured one, in nine of them by 0.7 eV on average. So this gap may be too wide, and levels may lie nearer one edge or both than is given."]}, "run_times": ["HSE06 single point, with a search for lower states, in our DFT code (72 atoms): 217 s on 8 vCPUs (AMD EPYC).", "HSE06 relaxation, with a search for lower states, in our DFT code (72 atoms): 137 s on 8 vCPUs (AMD EPYC).", "HSE06 band edges of the host in our DFT code (4 atoms): 7 s on 16 vCPUs (AMD EPYC).", "HSE06 relaxation of the host's own cell in our DFT code (4 atoms): 24 s on 8 vCPUs (Intel Xeon).", "HSE06 band edges of the host in our DFT code (4 atoms): 31 s on 8 vCPUs (Intel Xeon).", "HSE06 relaxation, with a search for lower states, in our DFT code (72 atoms): 13 s on one H200.", "HSE06 relaxation, with a search for lower states, in our DFT code (72 atoms): 19 s on one H100.", "DD-RSH-CAM single point, with a search for lower states, in our DFT code (72 atoms): 311 s on 8 vCPUs (AMD EPYC).", "DD-RSH-CAM relaxation, with a search for lower states, in our DFT code (72 atoms): 222 s on 8 vCPUs (AMD EPYC).", "DD-RSH-CAM band edges of the host in our DFT code (4 atoms): 9 s on 16 vCPUs (AMD EPYC).", "DD-RSH-CAM relaxation of the host's own cell in our DFT code (4 atoms): 46 s on 8 vCPUs (Intel Xeon).", "DD-RSH-CAM band edges of the host in our DFT code (4 atoms): 44 s on 8 vCPUs (Intel Xeon).", "DD-RSH-CAM relaxation, with a search for lower states, in our DFT code, 2 runs (72 atoms): 26 to 27 s each on one H100.", "HSE06 single point of a reference in our DFT code, 2 runs (2 atoms): 28 to 30 s each on 8 vCPUs (AMD EPYC).", "r²SCAN single point, with a search for lower states, in our DFT code, 2 runs (72 atoms): 30 to 53 s each on 8 vCPUs (AMD EPYC).", "r²SCAN single point of a reference in our DFT code, 2 runs (2 atoms): 5 to 6 s each on 8 vCPUs (AMD EPYC)."]}